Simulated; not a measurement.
{"material": "amorphous B₀.₉Al₀.₁O₁.₅ on GaN", "family": "amorphous insulators on GaN and silicon carbide", "design": {"channel": "GaN", "host": "B", "guest": "Al", "share": 0.1, "nitrogen": 0}, "what": "one periodic stack of amorphous B₀.₉Al₀.₁O₁.₅ and GaN(0001), with two interfaces", "formula": "Al5Ga120B49H18N120O90", "method": "Quenched from the melt with the learned potential PET-MAD, and partly relaxed in r²SCAN with the channel's inner planes held. The barriers use this stack's line-up, HSE06 edges for the channel, and dielectric-dependent PBE0 edges for the vibrating glass. The channel is two mirrored halves, whose backs are capped with hydrogen and face each other across a gap.", "check_against_measurements": {"summary": "Barriers for holes were compared with 18 photoemission values from three groups, mostly of simple oxides on GaN. A change of insulator within one group's values was 0.63 eV off, against 1.03 eV for predicting no change, but among the metal oxides alone it was hardly better than predicting no change. Barriers for electrons failed the same check (1.6 eV off, no better than no change), and oxynitrides, the interface's own dipole and the other properties are unchecked.", "properties": {"barrier for holes": {"bar": "missed, with an error in a change of 0.63 eV, where 0.5 was allowed and predicting no change gives 1.03", "least_change_taken_as_resolved": "0.65 eV"}}, "failed": {"barrier for electrons": "an error in a change of 1.63 eV, against a bar of 0.50 and 1.60 for predicting no change"}}, "known_limit": "Against 12 measured cases on GaN and SiC, ten of this method's conduction edges were within about 0.8 eV, as often high as low. MgO's was about 3 eV too low, and that of an oxide of Al and Ti 1.5 eV too high. So a change in the barrier for electrons between insulators was no better than predicting none.", "caveats": ["By our own rule, a cell is partly crystallised if its cations' strongest Bragg peak is over half a perfect crystal's. Glassy ones have 0.15 to 0.4 of it, and some lie between.", "The hybrid's gaps of these glasses can miss those of real films by about 2 eV either way. Silica's is 9.9 eV against a measured 8.9 (Afanas'ev and Stesmans, 2000), and MgO's barriers on GaN are 2.3 eV for holes and 0.1 for electrons, against a measured 1.2 and 2.8 (Supardan and colleagues, 2019)."], "quench_ps": 13.8, "partly_crystallised": false, "strongest_bragg_peak_of_the_cations": 0.128, "barriers_ev": {"electrons": 4.082, "holes": 2.796}, "r2scan_gap_at_one_k_point_ev": 1.926, "largest_force_left_ev_angstrom": 0.374, "structure_from_learned_potential": {"lattice_angstrom": [[9.567, 5.524, 0.0], [-9.567, 5.524, 0.0], [0.0, 0.0, 48.561]], "sites_fractional": [["Ga", 0.9999, 0.4967, 0.5769], ["Ga", 0.167, 0.8336, 0.5713], ["Ga", 0.9993, 0.0023, 0.5768], ["Ga", 0.1697, 0.337, 0.5762], ["Ga", 0.3392, 0.674, 0.5787], ["Ga", 0.3345, 0.1652, 0.5785], ["Ga", 0.4989, 0.5, 0.5788], ["Ga", 0.6603, 0.8349, 0.5798], ["Ga", 0.5041, 0.004, 0.5756], ["Ga", 0.6659, 0.3349, 0.5794], ["Ga", 0.8357, 0.666, 0.5784], ["Ga", 0.8356, 0.1736, 0.5772], ["N", 0.1669, 0.6663, 0.5649], ["N", 0.3321, 0.0001, 0.5634], ["N", 0.1687, 0.1675, 0.5641], ["N", 0.3342, 0.5053, 0.5647], ["N", 0.5014, 0.8375, 0.5628], ["N", 0.4985, 0.3329, 0.5653], ["N", 0.669, 0.6696, 0.5666], ["N", 0.8305, 0.0004, 0.5659], ["N", 0.6701, 0.1738, 0.5637], ["N", 0.8339, 0.5005, 0.5648], ["N", 0.9999, 0.8359, 0.5645], ["N", 0.0044, 0.3344, 0.5628], ["Ga", 0.1671, 0.6648, 0.5239], ["Ga", 0.3346, 0.0017, 0.5233], ["Ga", 0.1674, 0.167, 0.5242], ["Ga", 0.3335, 0.5008, 0.5245], ["Ga", 0.5005, 0.8338, 0.5238], ["Ga", 0.5001, 0.3334, 0.525], ["Ga", 0.6666, 0.6674, 0.5254], ["Ga", 0.8318, 0.9998, 0.525], ["Ga", 0.6678, 0.1687, 0.5241], ["Ga", 0.8328, 0.4994, 0.5247], ["Ga", 0.9985, 0.8336, 0.5236], ["Ga", 0.0005, 0.333, 0.5236], ["N", 0.0, 0.5, 0.5111], ["N", 0.1667, 0.8333, 0.5111], ["N", 0.0, 0.0, 0.5111], ["N", 0.1667, 0.3333, 0.5111], ["N", 0.3333, 0.6667, 0.5111], ["N", 0.3333, 0.1667, 0.5111], ["N", 0.5, 0.5, 0.5111], ["N", 0.6667, 0.8333, 0.5111], ["N", 0.5, 0.0, 0.5111], ["N", 0.6667, 0.3333, 0.5111], ["N", 0.8333, 0.6667, 0.5111], ["N", 0.8333, 0.1667, 0.5111], ["Ga", 0.0, 0.5, 0.4708], ["Ga", 0.1667, 0.8333, 0.4708], ["Ga", 0.0, 0.0, 0.4708], ["Ga", 0.1667, 0.3333, 0.4708], ["Ga", 0.3333, 0.6667, 0.4708], ["Ga", 0.3333, 0.1667, 0.4708], ["Ga", 0.5, 0.5, 0.4708], ["Ga", 0.6667, 0.8333, 0.4708], ["Ga", 0.5, 0.0, 0.4708], ["Ga", 0.6667, 0.3333, 0.4708], ["Ga", 0.8333, 0.6667, 0.4708], ["Ga", 0.8333, 0.1667, 0.4708], ["N", 0.1667, 0.6667, 0.4576], ["N", 0.3333, 1.0, 0.4576], ["N", 0.1667, 0.1667, 0.4576], ["N", 0.3333, 0.5, 0.4576], ["N", 0.5, 0.8333, 0.4576], ["N", 0.5, 0.3333, 0.4576], ["N", 0.6667, 0.6667, 0.4576], ["N", 0.8333, 1.0, 0.4576], ["N", 0.6667, 0.1667, 0.4576], ["N", 0.8333, 0.5, 0.4576], ["N", 0.0, 0.8333, 0.4576], ["N", 1.0, 0.3333, 0.4576], ["Ga", 0.1667, 0.6667, 0.4173], ["Ga", 0.3333, 1.0, 0.4173], ["Ga", 0.1667, 0.1667, 0.4173], ["Ga", 0.3333, 0.5, 0.4173], ["Ga", 0.5, 0.8333, 0.4173], ["Ga", 0.5, 0.3333, 0.4173], ["Ga", 0.6667, 0.6667, 0.4173], ["Ga", 0.8333, 1.0, 0.4173], ["Ga", 0.6667, 0.1667, 0.4173], ["Ga", 0.8333, 0.5, 0.4173], ["Ga", 0.0, 0.8333, 0.4173], ["Ga", 1.0, 0.3333, 0.4173], ["N", 0.0, 0.5, 0.4042], ["N", 0.1667, 0.8333, 0.4042], ["N", 0.0, 0.0, 0.4042], ["N", 0.1667, 0.3333, 0.4042], ["N", 0.3333, 0.6667, 0.4042], ["N", 0.3333, 0.1667, 0.4042], ["N", 0.5, 0.5, 0.4042], ["N", 0.6667, 0.8333, 0.4042], ["N", 0.5, 0.0, 0.4042], ["N", 0.6667, 0.3333, 0.4042], ["N", 0.8333, 0.6667, 0.4042], ["N", 0.8333, 0.1667, 0.4042], ["Ga", 0.0, 0.5, 0.3638], ["Ga", 0.1667, 0.8333, 0.3638], ["Ga", 0.0, 0.0, 0.3638], ["Ga", 0.1667, 0.3333, 0.3638], ["Ga", 0.3333, 0.6667, 0.3638], ["Ga", 0.3333, 0.1667, 0.3638], ["Ga", 0.5, 0.5, 0.3638], ["Ga", 0.6667, 0.8333, 0.3638], ["Ga", 0.5, 0.0, 0.3638], ["Ga", 0.6667, 0.3333, 0.3638], ["Ga", 0.8333, 0.6667, 0.3638], ["Ga", 0.8333, 0.1667, 0.3638], ["N", 0.1667, 0.6667, 0.3507], ["N", 0.3333, 1.0, 0.3507], ["N", 0.1667, 0.1667, 0.3507], ["N", 0.3333, 0.5, 0.3507], ["N", 0.5, 0.8333, 0.3507], ["N", 0.5, 0.3333, 0.3507], ["N", 0.6667, 0.6667, 0.3507], ["N", 0.8333, 1.0, 0.3507], ["N", 0.6667, 0.1667, 0.3507], ["N", 0.8333, 0.5, 0.3507], ["N", 0.0, 0.8333, 0.3507], ["N", 1.0, 0.3333, 0.3507], ["H", 0.3333, 1.0, 0.3297], ["H", 0.1667, 0.1667, 0.3297], ["H", 0.3333, 0.5, 0.3297], ["H", 0.5, 0.8333, 0.3297], ["H", 0.6667, 0.6667, 0.3297], ["H", 0.6667, 0.1667, 0.3297], ["H", 0.8333, 0.5, 0.3297], ["H", 0.0, 0.8333, 0.3297], ["H", 1.0, 0.3333, 0.3297], ["Ga", 0.0001, 0.5053, 0.0004], ["Ga", 0.1735, 0.8353, 0.0008], ["Ga", 0.9871, 0.977, 0.9997], ["Ga", 0.1591, 0.3234, 0.9973], ["Ga", 0.3394, 0.6651, 0.9997], ["Ga", 0.3309, 0.1631, 0.0002], ["Ga", 0.5223, 0.5086, 0.9978], ["Ga", 0.6665, 0.8366, 0.0027], ["Ga", 0.5053, 0.0043, 0.0004], ["Ga", 0.6637, 0.3306, 0.0003], ["Ga", 0.8268, 0.6744, 0.999], ["Ga", 0.8378, 0.1691, 0.0005], ["N", 0.1727, 0.6636, 0.0124], ["N", 0.3394, 0.0008, 0.0137], ["N", 0.1575, 0.157, 0.012], ["N", 0.3381, 0.4949, 0.0084], ["N", 0.4964, 0.8324, 0.0135], ["N", 0.4975, 0.333, 0.0126], ["N", 0.6669, 0.6745, 0.0164], ["N", 0.8347, 0.0012, 0.0137], ["N", 0.671, 0.167, 0.0139], ["N", 0.8316, 0.5027, 0.0113], ["N", 0.007, 0.8262, 0.015], ["N", 0.0031, 0.3407, 0.0128], ["Ga", 0.1675, 0.6664, 0.0533], ["Ga", 0.3343, 0.0002, 0.0536], ["Ga", 0.1648, 0.1649, 0.0525], ["Ga", 0.3345, 0.4987, 0.0519], ["Ga", 0.4995, 0.8333, 0.0538], ["Ga", 0.4994, 0.3335, 0.053], ["Ga", 0.6669, 0.6673, 0.0548], ["Ga", 0.8341, 0.0003, 0.0537], ["Ga", 0.6673, 0.1665, 0.0537], ["Ga", 0.8329, 0.501, 0.0528], ["Ga", 0.0007, 0.8326, 0.054], ["Ga", 0.0007, 0.3344, 0.0532], ["N", 0.0, 0.5, 0.0667], ["N", 0.1667, 0.8333, 0.0667], ["N", 0.0, 0.0, 0.0667], ["N", 0.1667, 0.3333, 0.0667], ["N", 0.3333, 0.6667, 0.0667], ["N", 0.3333, 0.1667, 0.0667], ["N", 0.5, 0.5, 0.0667], ["N", 0.6667, 0.8333, 0.0667], ["N", 0.5, 0.0, 0.0667], ["N", 0.6667, 0.3333, 0.0667], ["N", 0.8333, 0.6667, 0.0667], ["N", 0.8333, 0.1667, 0.0667], ["Ga", 0.0, 0.5, 0.107], ["Ga", 0.1667, 0.8333, 0.107], ["Ga", 0.0, 0.0, 0.107], ["Ga", 0.1667, 0.3333, 0.107], ["Ga", 0.3333, 0.6667, 0.107], ["Ga", 0.3333, 0.1667, 0.107], ["Ga", 0.5, 0.5, 0.107], ["Ga", 0.6667, 0.8333, 0.107], ["Ga", 0.5, 0.0, 0.107], ["Ga", 0.6667, 0.3333, 0.107], ["Ga", 0.8333, 0.6667, 0.107], ["Ga", 0.8333, 0.1667, 0.107], ["N", 0.1667, 0.6667, 0.1201], ["N", 0.3333, 1.0, 0.1201], ["N", 0.1667, 0.1667, 0.1201], ["N", 0.3333, 0.5, 0.1201], ["N", 0.5, 0.8333, 0.1201], ["N", 0.5, 0.3333, 0.1201], ["N", 0.6667, 0.6667, 0.1201], ["N", 0.8333, 1.0, 0.1201], ["N", 0.6667, 0.1667, 0.1201], ["N", 0.8333, 0.5, 0.1201], ["N", 0.0, 0.8333, 0.1201], ["N", 1.0, 0.3333, 0.1201], ["Ga", 0.1667, 0.6667, 0.1604], ["Ga", 0.3333, 1.0, 0.1604], ["Ga", 0.1667, 0.1667, 0.1604], ["Ga", 0.3333, 0.5, 0.1604], ["Ga", 0.5, 0.8333, 0.1604], ["Ga", 0.5, 0.3333, 0.1604], ["Ga", 0.6667, 0.6667, 0.1604], ["Ga", 0.8333, 1.0, 0.1604], ["Ga", 0.6667, 0.1667, 0.1604], ["Ga", 0.8333, 0.5, 0.1604], ["Ga", 0.0, 0.8333, 0.1604], ["Ga", 1.0, 0.3333, 0.1604], ["N", 0.0, 0.5, 0.1736], ["N", 0.1667, 0.8333, 0.1736], ["N", 0.0, 0.0, 0.1736], ["N", 0.1667, 0.3333, 0.1736], ["N", 0.3333, 0.6667, 0.1736], ["N", 0.3333, 0.1667, 0.1736], ["N", 0.5, 0.5, 0.1736], ["N", 0.6667, 0.8333, 0.1736], ["N", 0.5, 0.0, 0.1736], ["N", 0.6667, 0.3333, 0.1736], ["N", 0.8333, 0.6667, 0.1736], ["N", 0.8333, 0.1667, 0.1736], ["Ga", 0.0, 0.5, 0.2139], ["Ga", 0.1667, 0.8333, 0.2139], ["Ga", 0.0, 0.0, 0.2139], ["Ga", 0.1667, 0.3333, 0.2139], ["Ga", 0.3333, 0.6667, 0.2139], ["Ga", 0.3333, 0.1667, 0.2139], ["Ga", 0.5, 0.5, 0.2139], ["Ga", 0.6667, 0.8333, 0.2139], ["Ga", 0.5, 0.0, 0.2139], ["Ga", 0.6667, 0.3333, 0.2139], ["Ga", 0.8333, 0.6667, 0.2139], ["Ga", 0.8333, 0.1667, 0.2139], ["N", 0.1667, 0.6667, 0.2271], ["N", 0.3333, 1.0, 0.2271], ["N", 0.1667, 0.1667, 0.2271], ["N", 0.3333, 0.5, 0.2271], ["N", 0.5, 0.8333, 0.2271], ["N", 0.5, 0.3333, 0.2271], ["N", 0.6667, 0.6667, 0.2271], ["N", 0.8333, 1.0, 0.2271], ["N", 0.6667, 0.1667, 0.2271], ["N", 0.8333, 0.5, 0.2271], ["N", 0.0, 0.8333, 0.2271], ["N", 1.0, 0.3333, 0.2271], ["H", 0.3333, 1.0, 0.2481], ["H", 0.1667, 0.1667, 0.2481], ["H", 0.3333, 0.5, 0.2481], ["H", 0.5, 0.8333, 0.2481], ["H", 0.6667, 0.6667, 0.2481], ["H", 0.6667, 0.1667, 0.2481], ["H", 0.8333, 0.5, 0.2481], ["H", 0.0, 0.8333, 0.2481], ["H", 1.0, 0.3333, 0.2481], ["O", 0.74, 0.7131, 0.9168], ["O", 0.0499, 0.0428, 0.8164], ["O", 0.3245, 0.2419, 0.6583], ["B", 0.6269, 0.7686, 0.7037], ["B", 0.9367, 0.3469, 0.6252], ["O", 0.3704, 0.2951, 0.938], ["B", 0.6889, 0.467, 0.6372], ["O", 0.2998, 0.144, 0.6154], ["O", 0.8767, 0.7355, 0.6882], ["B", 0.6086, 0.1019, 0.7772], ["O", 0.828, 0.5283, 0.6507], ["O", 0.4592, 0.5048, 0.6145], ["O", 0.6891, 0.6333, 0.7812], ["O", 0.5048, 0.7235, 0.7189], ["O", 0.6849, 0.5791, 0.8353], ["O", 0.3153, 0.3758, 0.6949], ["O", 0.962, 0.7979, 0.8102], ["B", 0.0945, 0.1664, 0.6184], ["B", 0.2841, 0.1551, 0.9421], ["B", 0.9527, 0.0674, 0.8047], ["B", 0.0211, 0.1015, 0.7529], ["B", 0.4091, 0.1139, 0.7067], ["O", 0.4951, 0.5447, 0.7514], ["O", 0.853, 0.1654, 0.9635], ["O", 0.6035, 0.502, 0.6508], ["O", 0.7492, 0.3786, 0.7647], ["B", 0.8118, 0.6517, 0.7136], ["O", 0.1684, 0.8254, 0.756], ["B", 0.6886, 0.5802, 0.8648], ["B", 0.6844, 0.2639, 0.9435], ["B", 0.3102, 0.6668, 0.8781], ["B", 0.9747, 0.2054, 0.9493], ["O", 0.3883, 0.7101, 0.9519], ["B", 0.1868, 0.7776, 0.898], ["O", 0.2199, 0.5174, 0.686], ["B", 0.3703, 0.6186, 0.9292], ["B", 0.0423, 0.3236, 0.7517], ["O", 0.3645, 0.7383, 0.6139], ["O", 0.1075, 0.2825, 0.9611], ["B", 0.4704, 0.0241, 0.6353], ["B", 0.1945, 0.5263, 0.7817], ["O", 0.759, 0.5097, 0.7088], ["O", 0.1475, 0.3973, 0.7702], ["B", 0.5266, 0.8361, 0.9507], ["B", 0.8928, 0.5143, 0.9398], ["B", 0.4909, 0.5136, 0.6412], ["O", 0.8516, 0.0734, 0.8206], ["B", 0.718, 0.0052, 0.6855], ["O", 0.3611, 0.9753, 0.7097], ["O", 0.6637, 0.5691, 0.9695], ["O", 0.881, 0.6149, 0.9264], ["O", 0.8804, 0.8334, 0.9718], ["Al", 0.7281, 0.7325, 0.9518], ["O", 0.3842, 0.5083, 0.9369], ["O", 0.45, 0.549, 0.8234], ["B", 0.5297, 0.9693, 0.8198], ["B", 0.3369, 0.5714, 0.8286], ["O", 0.014, 0.0351, 0.6159], ["O", 0.5406, 0.177, 0.7796], ["O", 0.6618, 0.3842, 0.6157], ["B", 0.5453, 0.5603, 0.8413], ["B", 0.0081, 0.7802, 0.6809], ["O", 0.4179, 0.5492, 0.6597], ["O", 0.1987, 0.9573, 0.824], ["O", 0.5057, 0.0723, 0.6094], ["O", 0.328, 0.6125, 0.8545], ["O", 0.7225, 0.8258, 0.8238], ["O", 0.0309, 0.5587, 0.6919], ["O", 0.5651, 0.9832, 0.7918], ["B", 0.1213, 0.7034, 0.948], ["B", 0.9206, 0.6649, 0.6391], ["O", 0.6119, 0.2612, 0.9656], ["O", 0.9454, 0.3439, 0.6541], ["O", 0.4164, 0.0893, 0.652], ["O", 0.8108, 0.3778, 0.9364], ["O", 0.2799, 0.0925, 0.9656], ["B", 0.8528, 0.2376, 0.6693], ["O", 0.9391, 0.3579, 0.7481], ["O", 0.5411, 0.3869, 0.7744], ["B", 0.543, 0.6316, 0.7306], ["O", 0.6179, 0.847, 0.6159], ["O", 0.5534, 0.2033, 0.7072], ["O", 0.0419, 0.2161, 0.7375], ["O", 0.6352, 0.0415, 0.7002], ["O", 0.8858, 0.6939, 0.6148], ["O", 0.6347, 0.1502, 0.9261], ["O", 0.0571, 0.0103, 0.744], ["B", 0.8067, 0.2975, 0.758], ["O", 0.1534, 0.8787, 0.8942], ["O", 0.5709, 0.904, 0.9241], ["B", 0.6478, 0.1695, 0.6991], ["B", 0.1686, 0.6058, 0.6899], ["B", 0.611, 0.3163, 0.7727], ["Al", 0.0975, 0.1718, 0.9034], ["B", 0.1997, 0.7538, 0.7741], ["O", 0.4909, 0.9199, 0.6453], ["O", 0.1498, 0.6953, 0.9211], ["O", 0.2545, 0.8023, 0.7995], ["O", 0.7924, 0.5987, 0.8812], ["O", 0.8832, 0.7151, 0.737], ["O", 0.9649, 0.1636, 0.9227], ["O", 0.5293, 0.9676, 0.9631], ["O", 0.0087, 0.5676, 0.9586], ["B", 0.3188, 0.4837, 0.6796], ["B", 0.3299, 0.3791, 0.9241], ["O", 0.1168, 0.851, 0.7006], ["O", 0.6178, 0.9566, 0.8374], ["O", 0.2457, 0.547, 0.8083], ["O", 0.2434, 0.3377, 0.9024], ["O", 0.8504, 0.2216, 0.6133], ["B", 0.3272, 0.2659, 0.6862], ["B", 0.1344, 0.9882, 0.8978], ["O", 0.1836, 0.6246, 0.767], ["O", 0.2474, 0.7467, 0.8769], ["O", 0.4153, 0.971, 0.8294], ["O", 0.6627, 0.6699, 0.7133], ["O", 0.9517, 0.0906, 0.7774], ["B", 0.7326, 0.9513, 0.827], ["Al", 0.8553, 0.4768, 0.686], ["B", 0.0675, 0.9285, 0.8166], ["O", 0.7277, 0.1543, 0.7612], ["O", 0.3538, 0.6424, 0.9028], ["B", 0.5841, 0.0212, 0.936], ["O", 0.1512, 0.2985, 0.6153], ["O", 0.8259, 0.1048, 0.6699], ["O", 0.0646, 0.0309, 0.8816], ["O", 0.2636, 0.7471, 0.6933], ["Al", 0.0489, 0.853, 0.7387], ["O", 0.1857, 0.0794, 0.9213], ["B", 0.249, 0.8555, 0.7008], ["B", 0.4926, 0.8294, 0.6248], ["B", 0.5824, 0.5241, 0.7696], ["O", 0.7732, 0.2789, 0.6866], ["B", 0.3504, 0.1576, 0.6412], ["O", 0.1864, 0.8133, 0.9638], ["Al", 0.7835, 0.724, 0.8092], ["B", 0.2863, 0.9104, 0.8171], ["O", 0.0078, 0.4755, 0.6138], ["O", 0.0356, 0.7598, 0.654], ["B", 0.8006, 0.6419, 0.9084], ["O", 0.328, 0.1728, 0.7047], ["O", 0.5536, 0.5535, 0.8698], ["O", 0.7031, 0.8763, 0.6871], ["O", 0.6286, 0.8086, 0.9639]]}, "structure_after_r2scan": {"lattice_angstrom": [[9.567, 5.524, 0.0], [-9.567, 5.524, 0.0], [0.0, 0.0, 48.561]], "sites_fractional": [["Ga", 0.0002, 0.4944, 0.5777], ["Ga", 0.1652, 0.8318, 0.5716], ["Ga", 0.0002, 0.0026, 0.5776], ["Ga", 0.1692, 0.3338, 0.5773], ["Ga", 0.3388, 0.6735, 0.579], ["Ga", 0.3347, 0.1642, 0.5774], ["Ga", 0.4993, 0.5016, 0.5792], ["Ga", 0.6609, 0.8354, 0.5799], ["Ga", 0.5029, 0.0038, 0.5755], ["Ga", 0.6673, 0.3346, 0.5798], ["Ga", 0.8368, 0.6658, 0.5791], ["Ga", 0.8362, 0.1721, 0.5776], ["N", 0.1664, 0.665, 0.5651], ["N", 0.3305, 0.9988, 0.5633], ["N", 0.1703, 0.1662, 0.5633], ["N", 0.3342, 0.5046, 0.5652], ["N", 0.501, 0.8376, 0.5629], ["N", 0.4995, 0.3335, 0.5659], ["N", 0.67, 0.6698, 0.5668], ["N", 0.8313, 0.0, 0.5659], ["N", 0.6698, 0.1729, 0.5641], ["N", 0.8346, 0.4998, 0.5652], ["N", 0.9987, 0.8345, 0.5645], ["N", 0.0048, 0.3329, 0.5631], ["Ga", 0.1669, 0.6645, 0.5241], ["Ga", 0.334, 0.0013, 0.5232], ["Ga", 0.1673, 0.167, 0.5241], ["Ga", 0.3332, 0.5005, 0.525], ["Ga", 0.5005, 0.8336, 0.5239], ["Ga", 0.5003, 0.3338, 0.5251], ["Ga", 0.6671, 0.6675, 0.5256], ["Ga", 0.8322, 0.9999, 0.5252], ["Ga", 0.6681, 0.1687, 0.5244], ["Ga", 0.8331, 0.4995, 0.525], ["Ga", 0.9981, 0.8336, 0.5239], ["Ga", 0.0008, 0.3328, 0.524], ["N", 0.0, 0.5, 0.5111], ["N", 0.1667, 0.8333, 0.5111], ["N", 0.0, 0.0, 0.5111], ["N", 0.1667, 0.3333, 0.5111], ["N", 0.3333, 0.6667, 0.5111], ["N", 0.3333, 0.1667, 0.5111], ["N", 0.5, 0.5, 0.5111], ["N", 0.6667, 0.8333, 0.5111], ["N", 0.5, 0.0, 0.5111], ["N", 0.6667, 0.3333, 0.5111], ["N", 0.8333, 0.6667, 0.5111], ["N", 0.8333, 0.1667, 0.5111], ["Ga", 0.0, 0.5, 0.4708], ["Ga", 0.1667, 0.8333, 0.4708], ["Ga", 0.0, 0.0, 0.4708], ["Ga", 0.1667, 0.3333, 0.4708], ["Ga", 0.3333, 0.6667, 0.4708], ["Ga", 0.3333, 0.1667, 0.4708], ["Ga", 0.5, 0.5, 0.4708], ["Ga", 0.6667, 0.8333, 0.4708], ["Ga", 0.5, 0.0, 0.4708], ["Ga", 0.6667, 0.3333, 0.4708], ["Ga", 0.8333, 0.6667, 0.4708], ["Ga", 0.8333, 0.1667, 0.4708], ["N", 0.1667, 0.6667, 0.4576], ["N", 0.3333, 1.0, 0.4576], ["N", 0.1667, 0.1667, 0.4576], ["N", 0.3333, 0.5, 0.4576], ["N", 0.5, 0.8333, 0.4576], ["N", 0.5, 0.3333, 0.4576], ["N", 0.6667, 0.6667, 0.4576], ["N", 0.8333, 1.0, 0.4576], ["N", 0.6667, 0.1667, 0.4576], ["N", 0.8333, 0.5, 0.4576], ["N", 0.0, 0.8333, 0.4576], ["N", 1.0, 0.3333, 0.4576], ["Ga", 0.1667, 0.6667, 0.4173], ["Ga", 0.3333, 1.0, 0.4173], ["Ga", 0.1667, 0.1667, 0.4173], ["Ga", 0.3333, 0.5, 0.4173], ["Ga", 0.5, 0.8333, 0.4173], ["Ga", 0.5, 0.3333, 0.4173], ["Ga", 0.6667, 0.6667, 0.4173], ["Ga", 0.8333, 1.0, 0.4173], ["Ga", 0.6667, 0.1667, 0.4173], ["Ga", 0.8333, 0.5, 0.4173], ["Ga", 0.0, 0.8333, 0.4173], ["Ga", 1.0, 0.3333, 0.4173], ["N", 0.0, 0.5, 0.4042], ["N", 0.1667, 0.8333, 0.4042], ["N", 0.0, 0.0, 0.4042], ["N", 0.1667, 0.3333, 0.4042], ["N", 0.3333, 0.6667, 0.4042], ["N", 0.3333, 0.1667, 0.4042], ["N", 0.5, 0.5, 0.4042], ["N", 0.6667, 0.8333, 0.4042], ["N", 0.5, 0.0, 0.4042], ["N", 0.6667, 0.3333, 0.4042], ["N", 0.8333, 0.6667, 0.4042], ["N", 0.8333, 0.1667, 0.4042], ["Ga", 0.0, 0.5, 0.3638], ["Ga", 0.1667, 0.8333, 0.3638], ["Ga", 0.0, 0.0, 0.3638], ["Ga", 0.1667, 0.3333, 0.3638], ["Ga", 0.3333, 0.6667, 0.3638], ["Ga", 0.3333, 0.1667, 0.3638], ["Ga", 0.5, 0.5, 0.3638], ["Ga", 0.6667, 0.8333, 0.3638], ["Ga", 0.5, 0.0, 0.3638], ["Ga", 0.6667, 0.3333, 0.3638], ["Ga", 0.8333, 0.6667, 0.3638], ["Ga", 0.8333, 0.1667, 0.3638], ["N", 0.1667, 0.6667, 0.3507], ["N", 0.3333, 1.0, 0.3507], ["N", 0.1667, 0.1667, 0.3507], ["N", 0.3333, 0.5, 0.3507], ["N", 0.5, 0.8333, 0.3507], ["N", 0.5, 0.3333, 0.3507], ["N", 0.6667, 0.6667, 0.3507], ["N", 0.8333, 1.0, 0.3507], ["N", 0.6667, 0.1667, 0.3507], ["N", 0.8333, 0.5, 0.3507], ["N", 0.0, 0.8333, 0.3507], ["N", 1.0, 0.3333, 0.3507], ["H", 0.3333, 1.0, 0.3297], ["H", 0.1667, 0.1667, 0.3297], ["H", 0.3333, 0.5, 0.3297], ["H", 0.5, 0.8333, 0.3297], ["H", 0.6667, 0.6667, 0.3297], ["H", 0.6667, 0.1667, 0.3297], ["H", 0.8333, 0.5, 0.3297], ["H", 0.0, 0.8333, 0.3297], ["H", 1.0, 0.3333, 0.3297], ["Ga", 0.9985, 0.5058, 0.0005], ["Ga", 0.1691, 0.8347, 0.0009], ["Ga", 0.9888, 0.9877, 0.9978], ["Ga", 0.1533, 0.3149, 0.9976], ["Ga", 0.3367, 0.6643, 0.9994], ["Ga", 0.3338, 0.1627, 0.0005], ["Ga", 0.5171, 0.5072, 0.998], ["Ga", 0.6654, 0.8366, 0.0023], ["Ga", 0.5031, 0.0031, 0.0014], ["Ga", 0.6642, 0.3329, 1.0], ["Ga", 0.8266, 0.6796, 0.999], ["Ga", 0.8324, 0.1694, 0.0009], ["N", 0.1707, 0.6645, 0.0125], ["N", 0.3365, 0.9978, 0.014], ["N", 0.1637, 0.1575, 0.0128], ["N", 0.3329, 0.492, 0.0087], ["N", 0.4958, 0.8315, 0.0138], ["N", 0.4988, 0.334, 0.0127], ["N", 0.6651, 0.6745, 0.0163], ["N", 0.8334, 0.0029, 0.0134], ["N", 0.6675, 0.1684, 0.0143], ["N", 0.8313, 0.5066, 0.0112], ["N", 0.0057, 0.8332, 0.0144], ["N", 0.0009, 0.3399, 0.0124], ["Ga", 0.1677, 0.6667, 0.0533], ["Ga", 0.3336, 0.9997, 0.0537], ["Ga", 0.1658, 0.1646, 0.0528], ["Ga", 0.3338, 0.4982, 0.0517], ["Ga", 0.4995, 0.833, 0.0538], ["Ga", 0.4994, 0.3336, 0.053], ["Ga", 0.6668, 0.6675, 0.0547], ["Ga", 0.8341, 0.0, 0.0535], ["Ga", 0.6668, 0.1668, 0.0539], ["Ga", 0.8326, 0.5016, 0.0527], ["Ga", 0.0006, 0.8339, 0.0536], ["Ga", 0.0008, 0.3345, 0.0531], ["N", 0.0, 0.5, 0.0667], ["N", 0.1667, 0.8333, 0.0667], ["N", 0.0, 0.0, 0.0667], ["N", 0.1667, 0.3333, 0.0667], ["N", 0.3333, 0.6667, 0.0667], ["N", 0.3333, 0.1667, 0.0667], ["N", 0.5, 0.5, 0.0667], ["N", 0.6667, 0.8333, 0.0667], ["N", 0.5, 0.0, 0.0667], ["N", 0.6667, 0.3333, 0.0667], ["N", 0.8333, 0.6667, 0.0667], ["N", 0.8333, 0.1667, 0.0667], ["Ga", 0.0, 0.5, 0.107], ["Ga", 0.1667, 0.8333, 0.107], ["Ga", 0.0, 0.0, 0.107], ["Ga", 0.1667, 0.3333, 0.107], ["Ga", 0.3333, 0.6667, 0.107], ["Ga", 0.3333, 0.1667, 0.107], ["Ga", 0.5, 0.5, 0.107], ["Ga", 0.6667, 0.8333, 0.107], ["Ga", 0.5, 0.0, 0.107], ["Ga", 0.6667, 0.3333, 0.107], ["Ga", 0.8333, 0.6667, 0.107], ["Ga", 0.8333, 0.1667, 0.107], ["N", 0.1667, 0.6667, 0.1201], ["N", 0.3333, 1.0, 0.1201], ["N", 0.1667, 0.1667, 0.1201], ["N", 0.3333, 0.5, 0.1201], ["N", 0.5, 0.8333, 0.1201], ["N", 0.5, 0.3333, 0.1201], ["N", 0.6667, 0.6667, 0.1201], ["N", 0.8333, 1.0, 0.1201], ["N", 0.6667, 0.1667, 0.1201], ["N", 0.8333, 0.5, 0.1201], ["N", 0.0, 0.8333, 0.1201], ["N", 1.0, 0.3333, 0.1201], ["Ga", 0.1667, 0.6667, 0.1604], ["Ga", 0.3333, 1.0, 0.1604], ["Ga", 0.1667, 0.1667, 0.1604], ["Ga", 0.3333, 0.5, 0.1604], ["Ga", 0.5, 0.8333, 0.1604], ["Ga", 0.5, 0.3333, 0.1604], ["Ga", 0.6667, 0.6667, 0.1604], ["Ga", 0.8333, 1.0, 0.1604], ["Ga", 0.6667, 0.1667, 0.1604], ["Ga", 0.8333, 0.5, 0.1604], ["Ga", 0.0, 0.8333, 0.1604], ["Ga", 1.0, 0.3333, 0.1604], ["N", 0.0, 0.5, 0.1736], ["N", 0.1667, 0.8333, 0.1736], ["N", 0.0, 0.0, 0.1736], ["N", 0.1667, 0.3333, 0.1736], ["N", 0.3333, 0.6667, 0.1736], ["N", 0.3333, 0.1667, 0.1736], ["N", 0.5, 0.5, 0.1736], ["N", 0.6667, 0.8333, 0.1736], ["N", 0.5, 0.0, 0.1736], ["N", 0.6667, 0.3333, 0.1736], ["N", 0.8333, 0.6667, 0.1736], ["N", 0.8333, 0.1667, 0.1736], ["Ga", 0.0, 0.5, 0.2139], ["Ga", 0.1667, 0.8333, 0.2139], ["Ga", 0.0, 0.0, 0.2139], ["Ga", 0.1667, 0.3333, 0.2139], ["Ga", 0.3333, 0.6667, 0.2139], ["Ga", 0.3333, 0.1667, 0.2139], ["Ga", 0.5, 0.5, 0.2139], ["Ga", 0.6667, 0.8333, 0.2139], ["Ga", 0.5, 0.0, 0.2139], ["Ga", 0.6667, 0.3333, 0.2139], ["Ga", 0.8333, 0.6667, 0.2139], ["Ga", 0.8333, 0.1667, 0.2139], ["N", 0.1667, 0.6667, 0.2271], ["N", 0.3333, 1.0, 0.2271], ["N", 0.1667, 0.1667, 0.2271], ["N", 0.3333, 0.5, 0.2271], ["N", 0.5, 0.8333, 0.2271], ["N", 0.5, 0.3333, 0.2271], ["N", 0.6667, 0.6667, 0.2271], ["N", 0.8333, 1.0, 0.2271], ["N", 0.6667, 0.1667, 0.2271], ["N", 0.8333, 0.5, 0.2271], ["N", 0.0, 0.8333, 0.2271], ["N", 1.0, 0.3333, 0.2271], ["H", 0.3333, 1.0, 0.2481], ["H", 0.1667, 0.1667, 0.2481], ["H", 0.3333, 0.5, 0.2481], ["H", 0.5, 0.8333, 0.2481], ["H", 0.6667, 0.6667, 0.2481], ["H", 0.6667, 0.1667, 0.2481], ["H", 0.8333, 0.5, 0.2481], ["H", 0.0, 0.8333, 0.2481], ["H", 1.0, 0.3333, 0.2481], ["O", 0.7308, 0.7016, 0.9164], ["O", 0.0505, 0.0225, 0.8229], ["O", 0.3042, 0.2279, 0.6615], ["B", 0.6251, 0.7619, 0.7064], ["B", 0.9372, 0.34, 0.6258], ["O", 0.3245, 0.2988, 0.9436], ["B", 0.6872, 0.4582, 0.6384], ["O", 0.2857, 0.1515, 0.6172], ["O", 0.8751, 0.7269, 0.6902], ["B", 0.626, 0.1102, 0.7864], ["O", 0.8261, 0.5225, 0.652], ["O", 0.4762, 0.5198, 0.6153], ["O", 0.7004, 0.6395, 0.787], ["O", 0.5059, 0.7195, 0.7223], ["O", 0.6731, 0.5454, 0.839], ["O", 0.318, 0.3745, 0.6975], ["O", 0.9597, 0.7758, 0.8204], ["B", 0.1516, 0.1615, 0.617], ["B", 0.2818, 0.1585, 0.9441], ["B", 0.9519, 0.0454, 0.811], ["B", 0.0306, 0.0944, 0.7598], ["B", 0.4098, 0.1092, 0.7086], ["O", 0.5097, 0.5524, 0.7563], ["O", 0.8242, 0.1591, 0.9635], ["O", 0.5964, 0.4854, 0.6524], ["O", 0.762, 0.3818, 0.7686], ["B", 0.8133, 0.6443, 0.7156], ["O", 0.1674, 0.8166, 0.7587], ["B", 0.6646, 0.5232, 0.8681], ["B", 0.6885, 0.2634, 0.942], ["B", 0.3293, 0.6549, 0.884], ["B", 0.9319, 0.1488, 0.9522], ["O", 0.3771, 0.7056, 0.9569], ["B", 0.206, 0.7718, 0.9008], ["O", 0.2197, 0.5125, 0.6869], ["B", 0.3298, 0.6006, 0.9361], ["B", 0.0578, 0.3244, 0.7615], ["O", 0.3653, 0.7426, 0.6139], ["O", 0.0567, 0.194, 0.9673], ["B", 0.4642, 0.0262, 0.6349], ["B", 0.2019, 0.533, 0.7906], ["O", 0.7603, 0.5024, 0.7109], ["O", 0.1554, 0.3998, 0.7814], ["B", 0.5159, 0.8359, 0.9518], ["B", 0.8892, 0.5039, 0.9394], ["B", 0.4935, 0.5116, 0.6423], ["O", 0.8493, 0.0493, 0.8268], ["B", 0.7191, 0.9994, 0.6879], ["O", 0.3605, 0.9701, 0.7106], ["O", 0.6427, 0.5674, 0.9683], ["O", 0.8735, 0.6099, 0.9296], ["O", 0.8704, 0.8296, 0.9716], ["Al", 0.7192, 0.7313, 0.9511], ["O", 0.2635, 0.4684, 0.9461], ["O", 0.4388, 0.5152, 0.8268], ["B", 0.5375, 0.9648, 0.8279], ["B", 0.3459, 0.5612, 0.8349], ["O", 0.0374, 0.0352, 0.6147], ["O", 0.563, 0.1901, 0.7894], ["O", 0.6633, 0.3786, 0.6165], ["B", 0.5262, 0.5053, 0.844], ["B", 0.0068, 0.7731, 0.6828], ["O", 0.4148, 0.5402, 0.6606], ["O", 0.1971, 0.9363, 0.8336], ["O", 0.4875, 0.0706, 0.6087], ["O", 0.357, 0.5986, 0.8618], ["O", 0.7199, 0.8034, 0.8339], ["O", 0.0288, 0.5512, 0.6928], ["O", 0.581, 0.9904, 0.8006], ["B", 0.1098, 0.6924, 0.9488], ["B", 0.9196, 0.6593, 0.6403], ["O", 0.6285, 0.2789, 0.9644], ["O", 0.9451, 0.3347, 0.6546], ["O", 0.411, 0.0915, 0.652], ["O", 0.8139, 0.3704, 0.932], ["O", 0.3117, 0.1012, 0.9649], ["B", 0.8528, 0.23, 0.6702], ["O", 0.9544, 0.3559, 0.7559], ["O", 0.5572, 0.3938, 0.7791], ["B", 0.5489, 0.6311, 0.7343], ["O", 0.6193, 0.8548, 0.6157], ["O", 0.5539, 0.1983, 0.7083], ["O", 0.0669, 0.2213, 0.7477], ["O", 0.6387, 0.0381, 0.7028], ["O", 0.8876, 0.6867, 0.6156], ["O", 0.6206, 0.1445, 0.9258], ["O", 0.0594, 0.0029, 0.7479], ["B", 0.8205, 0.2989, 0.7646], ["O", 0.1952, 0.8873, 0.8983], ["O", 0.5416, 0.8945, 0.9245], ["B", 0.6496, 0.1649, 0.7006], ["B", 0.1668, 0.599, 0.6912], ["B", 0.6281, 0.3238, 0.7788], ["Al", 0.0576, 0.1212, 0.9074], ["B", 0.2072, 0.7579, 0.7782], ["O", 0.4915, 0.9273, 0.6449], ["O", 0.1479, 0.6803, 0.9226], ["O", 0.2758, 0.8254, 0.8016], ["O", 0.7691, 0.5558, 0.8854], ["O", 0.8828, 0.7082, 0.7392], ["O", 0.9169, 0.0846, 0.9276], ["O", 0.5181, 0.9661, 0.964], ["O", 0.0021, 0.554, 0.959], ["B", 0.3185, 0.4783, 0.681], ["B", 0.249, 0.3528, 0.931], ["O", 0.1148, 0.8434, 0.7027], ["O", 0.6185, 0.9401, 0.8454], ["O", 0.2588, 0.5686, 0.8168], ["O", 0.1694, 0.3016, 0.9086], ["O", 0.8454, 0.2175, 0.6136], ["B", 0.3211, 0.2594, 0.6895], ["B", 0.1442, 0.9736, 0.9012], ["O", 0.1868, 0.6242, 0.7743], ["O", 0.2701, 0.7372, 0.881], ["O", 0.4208, 0.964, 0.8372], ["O", 0.6611, 0.6622, 0.7155], ["O", 0.9531, 0.0693, 0.7838], ["B", 0.7313, 0.9301, 0.8352], ["Al", 0.8533, 0.4699, 0.6873], ["B", 0.0662, 0.9075, 0.8254], ["O", 0.742, 0.1574, 0.7697], ["O", 0.3643, 0.6272, 0.9094], ["B", 0.5649, 0.0162, 0.9362], ["O", 0.1675, 0.2888, 0.614], ["O", 0.826, 0.0972, 0.6718], ["O", 0.0488, 0.9866, 0.8863], ["O", 0.2617, 0.7404, 0.695], ["Al", 0.0481, 0.8453, 0.7418], ["O", 0.1908, 0.0766, 0.9229], ["B", 0.2469, 0.8489, 0.7026], ["B", 0.4935, 0.8347, 0.6246], ["B", 0.5965, 0.531, 0.7745], ["O", 0.7728, 0.2726, 0.6873], ["B", 0.34, 0.1562, 0.6438], ["O", 0.1628, 0.8064, 0.9635], ["Al", 0.7821, 0.7075, 0.8175], ["B", 0.295, 0.9085, 0.8236], ["O", 0.0115, 0.469, 0.6144], ["O", 0.033, 0.7544, 0.6558], ["B", 0.7867, 0.6227, 0.9105], ["O", 0.3297, 0.1699, 0.7075], ["O", 0.5221, 0.4675, 0.8714], ["O", 0.7004, 0.8688, 0.6894], ["O", 0.6239, 0.8134, 0.9631]]}, "definitions": "The barrier for holes is the channel's valence edge less the insulator's, and that for electrons is the insulator's conduction edge less the channel's. By our own rule, the glass's valence edge passes over one filled level for every 20 anions, which in oxides usually puts it 0.2 to 0.7 eV under the highest, and with nitrogen can put it further. Its conduction edge passes over up to as many empty levels that are spread over fewer than ten atoms.", "run_times": ["r²SCAN and HSE06 on the channel's crystal (4 atoms): 11 s on 16 vCPUs (Intel Xeon).", "melt, quench and vibrations of the glass with PET-MAD, 6 runs (130 atoms): 1,109 to 1,446 s each on 4 vCPUs (Intel Xeon).", "r²SCAN relaxation of the glass in the DFT code, 6 runs (130 atoms): 233 to 2,054 s each on 16 vCPUs (AMD EPYC, Intel Xeon).", "levels of the glass in the DFT code, once with HSE06 and twice with dielectric-dependent PBE0, 6 runs (130 atoms): 219 to 491 s each on 16 vCPUs (AMD EPYC, Intel Xeon).", "melt and quench of the insulator on the channel with PET-MAD, 10 runs (312 atoms): 890 to 2,368 s each on 16 vCPUs (AMD EPYC, Intel Xeon).", "r²SCAN relaxation of the stack in the DFT code, 10 runs (402 atoms): 534 to 1,299 s each on 16 vCPUs (AMD EPYC, Intel Xeon)."]}